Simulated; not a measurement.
{"formula": "Zr2Sb2S7", "space_group": "Imm2", "property": "spin–orbit splittings at the band edges", "method": {"name": "r²SCAN with spin–orbit coupling", "program": "dft", "known_error": "In our tests on 11 semiconductors with no atom heavier than tellurium, r²SCAN's split-off energies were typically 5% under the measured ones (in Carrier and Wei, arXiv:cond-mat/0403409), while its gaps are usually too narrow, and its spin splittings have had only one test against measurement (Sakano et al., arXiv:1205.3005)."}, "notes": ["The bands, and so the gap, were made self-consistent with spin–orbit coupling, with no atom moved.", "Coordinates of k are in the reciprocal axes of the conventional cell.", "The remaining notes are on the crystal's structure and ground state.", "Without spin–orbit coupling, a narrow gap in r²SCAN+rVV10 of a compound of Sb, Te, Hg or Tl can be too wide as well as too narrow."], "caution": "The crystal's structure or ground state is in some doubt; see the notes after the results.", "values": {"r²SCAN_gap_without_the_coupling_eV": 1.12, "r²SCAN_gap_with_the_coupling_eV": 1.12, "valence_top_at": "near k = (0, 0.98, 0)", "conduction_bottom_at": "Γ", "valence_spin_splitting_meV": 5, "valence_spin_splitting_coefficient_α_eV_Å": 0.24, "conduction_spin_splitting_meV": 0, "conduction_spin_splitting_coefficient_α_eV_Å": 0.08}, "structure": {"cell": {"a": 3.691, "b": 13.596, "c": 11.234}, "sites": [["Zr", "2a", 0, 0, 0], ["Zr", "2b", 0, 0.5, 0.2041], ["Sb", "4d", 0, 0.216, 0.4916], ["S", "2a", 0, 0, 0.5397], ["S", "4d", 0, 0.1119, 0.8238], ["S", "4d", 0, 0.3076, 0.1375], ["S", "4d", 0, 0.3884, 0.586]], "relaxed_in": "r²SCAN+rVV10", "starting_structure": "a calculated one from the Alexandria database"}, "ground_state": {"method": "r²SCAN+rVV10", "program": "dft", "energy_above_hull_meV_per_atom": 88, "magnetic_order": "none"}, "notes_on_the_results": {"notes": ["Without the coupling, neither edge is a threefold level that lies clear of the other bands, so no split-off energy is given.", "Spins at the valence edge: the band's two branches lie 4.6 meV apart. The edge lies 0.010 Å⁻¹ from the zone-boundary point k = (0, 1, 0), where time reversal makes them meet, and under 1 meV higher than the band there. Near that point they part by 2αk, with a linear coefficient α of 0.24 eV Å along [0 1 0] and next to nothing across it. The spins keep mostly to one axis, along [1 0 0]. Their component along it makes up 96% of their squared length, with each direction of k weighted by its splitting squared. Rashba's pattern makes up 70% of the spins' squared length, with the same weights.", "Spins at the conduction edge: the band's two branches lie within 1 meV of each other. Near Γ they part by 2αk, with a linear coefficient α of 0.08 eV Å along [1 0 0], 0.05 along [0 1 0], and next to nothing at right angles to both. The spins turn the opposite way to k as k goes round the point, in Dresselhaus's pattern. Their component along any one axis makes up at most 71% of their squared length, with each direction of k weighted by its splitting squared. Rashba's pattern makes up 5% of the spins' squared length, with the same weights.", "The remaining notes are on the crystal's structure and ground state.", "The crystal's relaxation moved far from the starting structure."]}, "run_times": {"this_property": ["r²SCAN single point, 2 runs (11 atoms): 10 s (40 k-points) and 19 s (160 k-points) on 4 vCPUs (AMD EPYC).", "r²SCAN single point with band energies, 4 runs (11 atoms, 40 k-points): from 8 s (bands at 7 k-points) to 18 s (bands at 44 k-points) on 4 vCPUs (AMD EPYC), summing to 46 s.", "r²SCAN+SOC single point with band energies (11 atoms, 40 k-points, with a search for the band edges over many further k-points): 40 s on 16 vCPUs (AMD EPYC).", "Together these used 16 vCPU-minutes."]}}